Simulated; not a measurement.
{"material": "amorphous Ge₁₃Se₆₅Te₂₂", "family": "infrared chalcogenide glasses", "design": {"base": "Se", "second": "Ge", "second_percent": 13, "third": "Te", "third_percent": 22, "fourth": null, "fourth_percent": 0}, "nominal_atomic_percent": {"Ge": 13.0, "Se": 65.0, "Te": 22.0}, "method": "A learned potential (a NEP) cooled 6 melts of about 100 atoms (starting temperature 1200 K) at 0.7 K/ps, under 0.3 GPa, and another, PET-MAD, annealed them. r²SCAN+rVV10 then relaxed each glass's atoms and volume at 0 K. The melts were cooled under a load, which was chosen to bring six trial glasses near their measured densities. So fast a quench leaves more disorder than a real glass has, and the composition may really crystallise or unmix. VASP then calculated the cells in r²SCAN+rVV10 at one k-point, without spin. A cell counts as relaxed if no force is over 0.15 eV/Å. A learned potential proposes how the ions follow a strain or a field, and directions in which it slides are pinned. That can leave one cell's modulus a fifth too high. The moduli are Voigt's averages, an upper bound. Neighbours are counted within 0.4 Å of the sum of their covalent radii but not across four-membered rings, and their means are over the atoms. The mean bond length averages each kind of bond's median. The formation energy is from the elements' crystals and molecules, whose runs had their own cutoff and k-meshes, with no correction. The electrons' responses are plain r²SCAN's. The spectrum is of independent electrons on a finer mesh, with the empty bands raised by HSE06's shift. Tauc's line is fitted where α is 100,000 to 400,000 per cm. The index is at 1550 nm, from that spectrum alone. The index leaves out the defects' absorption, below the Tauc gap or under 0.25 eV in r²SCAN. A nearly gapless cell's index can be a fifth from the others'.", "check_against_measurements": {"summary": "Against measurements on chalcogenide films and glasses, this method's mean error, and its root-mean-square error in a change, were: density 3% low and 4% (32 cases, and 1 with no value); Young's modulus 14% low and 20% (32 cases); index 7% high and 11% (18 cases); dielectric constant κ 4% high and 24% (8 cases, and 2 with no value); Tauc gap 22% low and 29% (27 cases). Over amorphous materials of all sorts, they were 1% high and 2% for 50 bond lengths, and 1% high and 13% for 53 coordination numbers. Between like materials the Tauc gap did no better than predicting no change. There were too few cases to judge dielectric constant κ. No formation energy or thermal conductivity was compared.", "properties": {"density": {"bar": "met", "least_change_taken_as_resolved": "10%"}, "Young's modulus": {"bar": "missed, with an error in a change of 20%, against a bar of 13% and 44% for predicting no change", "least_change_taken_as_resolved": "22%"}, "refractive index": {"bar": "missed, with an error in a change of 11%, against a bar of 3.5% and 22% for predicting no change", "least_change_taken_as_resolved": "13%"}, "mean bond length": {"bar": "missed, with an error in a change of 2.7% among films, against a bar of 2% and 22% for predicting no change", "least_change_taken_as_resolved": "4%"}, "mean coordination number": {"bar": "missed, with an error in a change of 13% (15% among films), against a bar of 10% and 69% for predicting no change", "least_change_taken_as_resolved": "17%"}}, "failed": {"Tauc gap, between like materials": "an error in a change of 29%, against a bar of 9% and 24% for predicting no change"}}, "remarks": ["Tauc's line is fitted to the cells' mean r²SCAN spectrum of independent electrons, raised by that much, where α is 100,000 to 400,000 cm⁻¹."], "density_g_per_cm3": {"mean": 4.578, "standard_error": 0.043, "cells": 6}, "youngs_modulus_gpa": {"mean": 13.979, "standard_error": 0.842, "cells": 6}, "refractive_index": {"mean": 2.911, "standard_error": 0.032, "cells": 4}, "tauc_gap_ev": {"mean": 1.224, "standard_error": 0.067, "cells": 4}, "mean_coordination": {"mean": 2.303, "standard_error": 0.006, "cells": 6}, "mean_bond_length_angstrom": {"mean": 2.466, "standard_error": 0.002, "cells": 6}, "formation_energy_ev_per_atom": {"mean": -0.021, "standard_error": 0.002, "cells": 6}, "reuss_lower_bound_on_youngs_modulus_gpa": 12.546, "neighbours": {"Ge": {"Se": {"number": 3.923, "median_distance_angstrom": 2.386}, "Te": {"number": 0.077, "median_distance_angstrom": 2.594}}, "Se": {"Ge": {"number": 0.785, "median_distance_angstrom": 2.386}, "Se": {"number": 0.677, "median_distance_angstrom": 2.361}, "Te": {"number": 0.533, "median_distance_angstrom": 2.586}}, "Te": {"Ge": {"number": 0.045, "median_distance_angstrom": 2.594}, "Se": {"number": 1.576, "median_distance_angstrom": 2.586}, "Te": {"number": 0.591, "median_distance_angstrom": 2.793}}}, "spectrum": {"note": "Near and below the gap it includes the defect states that so fast a quench leaves.", "photon_energy_ev": [0.2, 0.7, 1.2, 1.7, 2.2, 2.7, 3.2, 3.7, 4.2], "epsilon_2": [0.0, 0.886, 1.4, 2.21, 5.126, 7.349, 9.147, 8.641, 7.331]}, "notes_on_the_results": {"remarks": ["Cell 1 gave no response to a field. Its ε∞ was very uneven or far too large, as a level in the gap can make it, and is left out.", "Cell 3 gave no response to a field. The electrons didn't reach self-consistency.", "Cell 4 gave no response to a field. The electrons didn't reach self-consistency.", "HSE06's highest filled and lowest empty levels at Γ, which may be a defect's, lie 0.94, 1.16, 0.63, 0.80 eV apart in the cells. It puts the six levels on each side of the gap 0.47 eV further apart, on average, than r²SCAN does.", "The cells' own indices are 2.865, 2.957, 2.973, 2.846, and those cells' mean density is 4.517 g/cm³."]}, "run_times": ["melt and quench on a learned NEP in LAMMPS, and an anneal on PET-MAD-S 1.6, 6 runs (100 atoms): 924 to 1,120 s each on 4 vCPUs (AMD EPYC).", "r²SCAN+rVV10 relaxation in VASP, 6 runs (100 atoms): 1,158 to 1,970 s each on 16 vCPUs (AMD EPYC, Intel Xeon).", "r²SCAN response to a field in VASP, 2 runs (100 atoms): 1,571 to 3,155 s each on 16 vCPUs (AMD EPYC, Intel Xeon).", "r²SCAN+rVV10 force constants in VASP, 2 runs (100 atoms): 659 to 856 s each on 16 vCPUs (AMD EPYC, Intel Xeon).", "r²SCAN+rVV10 elastic constants in VASP, 6 runs (100 atoms): 846 to 2,151 s each on 16 vCPUs (AMD EPYC, Intel Xeon).", "HSE06 levels in VASP, 4 runs (100 atoms): 193 to 366 s each on 16 vCPUs (AMD EPYC, Intel Xeon).", "r²SCAN optical spectrum in VASP, 4 runs (100 atoms): 591 to 999 s each on 16 vCPUs (AMD EPYC, Intel Xeon).", "r²SCAN response to a field in VASP, with no result, 2 runs: 9,592 to 11,521 s each on 16 vCPUs (AMD EPYC)."]}